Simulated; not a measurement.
{"formula": "NaTiSnCl6", "space_group": "C2/c", "property": "Mössbauer parameters", "of": {"nucleus": "119Sn"}, "method": {"name": "r²SCAN+rVV10", "program": "dft", "known_error": "In our tests its isomer shifts missed 27 measured ones by 0.12 mm/s on average, and its splittings were typically a quarter off, and too large for tin(II)."}, "notes": ["The parameters are for atoms at rest. Velocities are for the γ ray of 23.87 keV. They are calculated without the U, on the structure and in the magnetic order that r²SCAN+U+rVV10 gave. The splitting has the sign of eQVzz, for the excited level's tabulated quadrupole moment Q of −132 mb (Stone, IAEA, INDC(NDS)-0833, 2021).", "The hyperfine field rests on the calculated magnetic order, leaves out its orbital and dipolar parts, and isn't given as a value. At Sb in Pd₂MnSb it was 15% too large (Phys. Rev. C 13, OSTI 7362589).", "The isomer shift is against CaSnO₃ or SnO₂, from the density at the nucleus by a straight line that is fitted to the measured shifts of 27 sites. How well it ranks similar crystals hasn't been tested.", "Spin–orbit coupling is left out, which can move the gradients at and beside Sn. In our tests it moved some heavy elements' by next to nothing, and Bi's in Bi₂Se₃ by over half.", "The gradients are those of the magnetic state, whose order, uneven filling of the orbitals or slight distortion can give a site a gradient or an asymmetry that the structure's symmetry forbids.", "The remaining notes are on the crystal's structure and ground state.", "The crystal's structure is within 0.1 Å of space group P-31c.", "In our tests on five chlorides and bromides, the gap in r²SCAN with a U was up to 1.5 eV too narrow.", "r²SCAN+U+rVV10 can choose the wrong magnetic order, or give one to a crystal that really has none.", "A U can give moments to a compound with one d electron that really has none, as it does the metal SrVO₃, and VO₂, whose ions really pair.", "With a U, an order of the d orbitals can distort a crystal far more than it really does."], "caution": "The crystal's structure or ground state is in some doubt; see the notes after the results.", "structure": {"cell": {"a": 6.699, "b": 11.525, "c": 11.831, "beta": 90.05}, "sites": [["Na", "4e", 0, 0.3333, 0.25], ["Ti", "4e", 0, 0.6666, 0.25], ["Sn", "4a", 0, 0, 0], ["Cl", "8f", 0.1439, 0.4833, 0.8704], ["Cl", "8f", 0.1544, 0.1866, 0.8695], ["Cl", "8f", 0.2002, 0.1696, 0.3695]], "relaxed_in": "r²SCAN+U+rVV10 (U = 1.4 eV on Ti)", "starting_structure": "a calculated one from the Alexandria database"}, "values": {"sites": {"Sn": {"isomer_shift_mm_per_s": 4.34, "quadrupole_splitting_mm_per_s": 0.17, "Vzz_1e21_V_per_m2": -2.01, "asymmetry": 0.2, "Vzz_axis": "towards a neighbouring Cl", "contact_hyperfine_field_T": null}}}, "ground_state": {"method": "r²SCAN+U+rVV10", "program": "dft", "energy_above_hull_meV_per_atom": 36, "magnetic_order": "antiferromagnetic", "kind_of_order_is_decided_in_this_method": false}, "notes_on_the_results": {"notes": ["At Sn the calculation gives a contact hyperfine field of zero.", "By Löwdin's projections, Sn's valence shell holds 1.94 s and 1.25 p electrons, of which the p orbital along the axis of Vzz holds 0.43 electrons, and the two across it 0.41 each on average. These counts move charge from anions to cations, so they compare only between sites with like neighbours, and to about 0.03 electron. In our tests an imbalance of under 0.2 electron followed the gradient poorly. In a few test crystals an s electron was worth about +3.6 mm/s of shift, and a p electron −0.4.", "The remaining notes are on the crystal's structure and ground state.", "The crystal's relaxation began in space group P-31c with 18 atoms in the primitive cell, and didn't keep that symmetry.", "The magnetic order is undecided, since the lowest states are too close to rank with confidence.", "The gap depends on the order: in r²SCAN+U+rVV10 and on the same k-points, another state, with a net moment of 1.0 μB per formula unit, has a gap that is 0.28 eV narrower.", "The electrons with a U may settle in several states, and this is the lowest that a search found in this cell."]}, "run_times": {"this_property": ["r²SCAN+rVV10 single point, 3 runs (18 atoms, spin-polarised): from 49 s (24 k-points) to 2.0 min (108 k-points) on 16 vCPUs (Intel Xeon), summing to 4.1 min.", "r²SCAN+rVV10 single point with electric field gradients (18 atoms, 108 k-points, spin-polarised): 73 s on 16 vCPUs (Intel Xeon).", "Together these used 85 vCPU-minutes."]}}